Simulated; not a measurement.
{"film": "amorphous In–Ga–Zn oxide (In:Ga:Zn = 1:1:2)", "defect": "an oxygen vacancy", "method": "Plane-wave PAW DFT in VASP 6.6.1, with the potentials In_d, Ga_d_GW, Zn, O and H, at 450 eV, in a periodic amorphous cell of about 72 metal atoms, made self-consistent at the one k-point (¼, ¼, ¼). Each run begins with a rough one in PBEsol, which in a charged cell gives a BRMIX warning, as it starts from neutral atoms. Every run is a single point at a structure that r²SCAN relaxed in our DFT code, in a cell that a learned potential had quenched. A defect's structure is a minimum from a search about one site. It needn't be the lowest there, nor its charge the stable one. The cell has one defect for about 100 O, and a uniform background cancels any charge. Its O are matched to the perfect film's by the least movement, which also names any vacant site, and a distance from the defect is from the nearest of that site and its H. r²SCAN and LAK are meta-GGAs, and HSE06 is a screened hybrid. A shift is a core electron's binding energy, as XPS sees it, less its element's mean in the perfect cell. An initial-state shift has no hole, and is that of the depth of r²SCAN's 1s level, for the metals too. A shift with the hole comes from the cost in total energy of taking an electron from one atom's O 1s, In 3d, Ga 2p or Zn 2p shell and out of the cell, while the valence electrons relax, without spin, and the atoms and the other core electrons are held. That cost less the 1s level's depth is set against its mean over eight O, or two atoms of that metal, drawn at random from the perfect cell, and the difference is added to the initial-state shift. A defect's cell is aligned with the perfect one on the levels of the half of the atoms that lie furthest from the defect. The atoms described are any hydroxyl's O, the nearest metal to any H on metal and, where electrons are trapped, the nearby metal or pair of metals whose spheres gain most s electrons in r²SCAN. Beside an H, those must also match the metals that hold the electrons in our DFT code. If that leaves no O or no metal, the most changed one is added, which is that within 4 Å whose 1s level the defect moves most, up or down. In, Ga and Zn count as bonded to O within 2.65, 2.35 and 2.5 Å, and to H within 2.45, 2.2 and 2.25, and H to O within 1.3.", "film's_making": "The film is modelled by 8 cubic, periodic and stoichiometric cells of 162 atoms, with no surface and no hydrogen of their own. A learned potential cooled each from a melt, at 30 K/ps from 1,900 to 700 K, at no pressure. Most compositions were cooled more slowly, but those like this one then tend to crystallise. r²SCAN relaxed the cells to zero pressure, though a cube keeps a shear stress of about 1 GPa, and aged them: it put a vacancy (neutral, and +2) or a proton at each O, or a hydride beside each metal atom, relaxed, undid that and relaxed again, and kept any form that was over 0.04 eV lower with no O–O or metal–metal bond. A wider search can still find lower ones. A sputtered or ALD film isn't made so, and its structure may differ.", "known_errors": "An initial-state shift can have the wrong sign beside a defect: in our first 450 or so defects, r²SCAN's hole added 0.4 to 1.0 eV at a hydroxyl, and took 0.3 to 1.0 eV from a metal with trapped electrons, 0.2 ± 0.1 from a hydride's metal and 0.1 ± 0.2 from an O beside a vacancy. Beside a charged defect that was alone, with no free carriers, the shifts would be roughly 0.2 eV higher for each positive charge and lower for each negative one, which can be 100% of them, and that isn't added. The few drawn atoms leave the zero of the shifts with a hole unsure by about 0.04 eV, or 8% of a shift of 0.5 eV. In five defects' cells, a cutoff of 600 eV or four k-points moved r²SCAN's shifts by at most 0.01 eV, or 2% of their mean size. Between gases, such shifts were within about 5% of those of PySCF with all electrons, though each metal had only two or three gases. No larger cell was tried, and no second code has repeated a film.", "lab_check": "Against hydroxyls' measured O 1s shifts in eight crystalline hydroxides and oxyhydroxides, r²SCAN's were 14% (0.16 eV) off on average, mostly too small, which passes our bar of 25%. LAK's and HSE06's were 12% off. In amorphous InGaZnO₄, ZnGa₂O₄ and ZnAl₂O₄, seven separations of O 1s from a metal's line, less the same in that metal's own oxide, were 92% (0.23 eV) off in r²SCAN, which misses that bar, though the sources themselves scatter by 0.1 to 0.3 eV. The shifts of metal–metal bonds in GaSe and InSe had the right sign and were 33% too small, but are too few for a test. No shift at a vacancy or a hydride was checked.", "series": "XPS shifts: oxygen vacancies in amorphous In–Ga–Zn oxide (In:Ga:Zn = 1:1:2)", "cell": {"name": "cell 3, site 87", "atoms_with_no_defect": "In18 Ga18 Zn36 O90", "side_Å": 12.61, "film's_density_g/cm³": 5.67}, "charge": "+2", "metals_about_the_vacant_site_in_the_perfect_film": "Ga2Zn", "atoms_within_4_Å_of_the_defect_or_described_below,_by_their_numbers_in_this_cell,_xyz_in_Å": "the vacant site: 0.00 0.00 0.00; Ga 34: -0.40 -1.83 -0.92; O 112: 1.03 -0.93 -1.73; O 86: -1.70 -1.49 0.53; Zn 47: -1.65 0.06 1.70; O 129: 0.55 3.01 -0.06; Zn 49: -0.47 2.63 1.53; O 156: -2.28 1.81 1.13; Ga 32: 1.70 2.33 -1.30; O 109: 2.90 1.42 -0.22; O 101: -0.21 1.34 3.02; O 94: 0.44 -3.28 -0.26; O 82: -1.79 -2.01 -2.06; O 151: 0.85 1.79 -2.78; O 139: 2.98 -1.57 0.66; Zn 36: 2.85 -1.52 -1.23; Ga 28: 1.07 0.05 -3.29; Zn 64: 3.25 0.15 1.50; Zn 67: -3.11 2.02 -0.65; In 3: 1.77 -3.10 1.34; O 141: -1.89 2.87 -1.82; In 12: -3.53 -1.58 -0.89", "atoms": [{"line": "O 1s of atom 86", "is": "the most changed O within 4 Å", "neighbours_(and_how_many_O_each_metal_has)": "Zn at 1.94 Å (4 O), Ga at 1.98 Å (4 O), In at 2.24 Å (5 O), In at 2.32 Å (6 O)", "from_the_defect_Å": 2.32, "in_the_perfect_film": "Zn at 1.99 Å (4 O), In at 2.07 Å (5 O), In at 2.13 Å (6 O), Ga at 2.25 Å (5 O)", "moved_from_there_Å": 0.35, "initial-state_shift_in_r²SCAN_eV": 1.01, "of_which_the_change_from_the_perfect_film_eV": 1.04, "shift_with_the_hole_eV": {"r²SCAN": 0.82, "LAK": 0.85, "HSE06": 0.89}}, {"line": "Zn 2p of atom 47", "is": "the most changed metal within 4 Å", "neighbours": "O at 1.93, 1.94, 1.94 and 2.33 Å; nearest metal Ga at 2.82 Å", "from_the_defect_Å": 2.37, "in_the_perfect_film": "O at 1.99, 1.99, 2.01 and 2.04 Å; nearest metal Zn at 2.79 Å", "moved_from_there_Å": 0.33, "initial-state_shift_in_r²SCAN_eV": 0.68, "of_which_the_change_from_the_perfect_film_eV": 0.76, "shift_with_the_hole_eV": {"r²SCAN": 0.53, "LAK": 0.5, "HSE06": 0.59}}], "other_atoms_within_4_Å": {"columns": "the atom (and its neighbours), its distance from the defect in Å, its initial-state shift in r²SCAN, and the change in that from the perfect film, in eV", "rows": ["Ga 34 (4 O, was 5 O) 2.08 0.36 0.48", "O 112 (Ga2Zn) 2.22 0.58 0.10", "O 129 (InGaZn) 3.06 -0.36 -0.20", "Zn 49 (4 O) 3.08 0.03 0.07", "O 156 (Zn4) 3.12 0.09 0.27", "Ga 32 (4 O) 3.16 -0.24 0.02", "O 109 (Ga2Zn) 3.23 0.12 0.09", "O 101 (InGaZn2, was InGaZn) 3.31 0.13 0.35", "O 94 (InGaZn) 3.32 -0.07 0.13", "O 82 (In2Ga) 3.39 0.09 0.22", "O 151 (Ga2Zn) 3.41 -0.17 -0.13", "O 139 (InZn2) 3.43 -0.12 -0.01", "Zn 36 (4 O) 3.46 0.20 -0.04", "Ga 28 (4 O) 3.46 -0.05 0.03", "Zn 64 (5 O) 3.59 -0.04 0.20", "Zn 67 (4 O) 3.77 -0.64 -0.04", "In 3 (4 O) 3.82 0.05 -0.02", "O 141 (InGaZn) 3.89 -0.92 -0.15", "In 12 (6 O) 3.97 0.21 0.37"]}, "initial-state_shifts_in_r²SCAN_of_the_cell's_89_O": {"mean_change_from_the_perfect_film_of_the_11_within_4_Å_eV": 0.15, "greatest_eV": {"here": 1.01, "at_the_same_sites_in_the_perfect_film": 0.83}, "number_over_+0.8_eV": {"here": 3, "at_the_same_sites_in_the_perfect_film": 1}}, "rough_addition_to_the_shifts_beside_the_defect_if_it_were_alone,_with_no_background_or_free_carriers,_as_a_point_charge_in_the_film's_calculated_static_permittivity_eV": 0.46, "mean_seconds_for_one_hole_on_16_vCPUs,_with_the_last_two_starting_from_r²SCAN's_orbitals": {"the start in PBEsol": 202, "r²SCAN": 348, "LAK": 404, "HSE06": 2376}, "run_times": ["r²SCAN ground state, with core levels and field gradients, in VASP, 2 runs (161 to 162 atoms): 491 to 666 s each on 16 vCPUs (AMD EPYC, Intel Xeon).", "single points with a core hole in r²SCAN, then LAK, then HSE06, in VASP, 2 runs (161 atoms): 3,178 to 3,488 s each on 16 vCPUs (Intel Xeon).", "LAK ground state, with core levels and field gradients, in VASP (161 atoms): 961 s on 16 vCPUs (AMD EPYC).", "HSE06 ground state, with core levels and field gradients, in VASP (161 atoms): 2,074 s on 16 vCPUs (AMD EPYC)."]}